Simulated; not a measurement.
{"formula": "MnV2Se4", "space_group": "C2/m", "property": "magnetic ordering temperature, exchange couplings and magnons", "method": {"name": "r²SCAN fit to collinear orders' energies, with a classical Monte Carlo", "program": "The DFT code and UppASD 6.0.2", "known_error": "On insulators in our tests, it came within a quarter of the measured ordering temperature for 8 of 17, and was mostly too high."}, "notes": ["These values belong to the calculated collinear order, which may well not be the real one, and another order would have others.", "The couplings are from the energies of collinear orders, with the relaxed crystal held. 25 runs were made, in cells of up to 14 atoms. The k-meshes have 64 to 135 points. The order's distortion, which is averaged out of the structure, is left out of these runs too. It lowers the calculated order, so the model can understate that order's stability and its ordering temperature.", "The Curie–Weiss temperature is much rougher than an ordering temperature, and can have the wrong sign where couplings compete.", "A coupling's neighbours are the number of such pairs that an atom of its first site has, on average.", "For Cr, Mn, Fe and Ni, r²SCAN's couplings are about 1.2 to 2.2 times too strong (judging by Alaei et al., arXiv:2504.15764). Classical spins order too low, which partly hides that in the temperature.", "The remaining notes are on the crystal's structure and ground state.", "r²SCAN can choose the wrong magnetic order, or give one to a crystal that really has none."], "caution": "Some of these results are doubtful; see the notes after them.", "structure": {"cell": {"a": 13.545, "b": 3.687, "c": 6.245, "beta": 115.35}, "sites": [["Mn", "2a", 0, 0, 0], ["V", "4i", 0.2548, 0, 0.2949], ["Se", "4i", 0.1199, 0, 0.4633], ["Se", "4i", 0.3588, 0, 0.0167]], "relaxed_in": "r²SCAN", "starting_structure": "a calculated one from the Open Quantum Materials Database"}, "values": {"neel_temperature_K": null, "mean_field_temperature_K": null, "curie_weiss_temperature_K": 157, "model_keeps_the_order": null, "magnon_bandwidth_meV": null, "mean_spins_with_what_they_induce_μB": {"Mn": 4.8, "V": 2.1}, "chief_couplings": [{"pair": "Mn–V", "distance_Å": 3.14, "neighbours": 2, "spins": "half opposed", "J_meV": -10.8}, {"pair": "Mn–V", "distance_Å": 4.61, "neighbours": 4, "spins": "half opposed", "J_meV": 2.5}, {"pair": "Mn–V", "distance_Å": 4.8, "neighbours": 4, "spins": "half opposed", "J_meV": 2.6}, {"pair": "Mn–V", "distance_Å": 4.84, "neighbours": 4, "spins": "half opposed", "J_meV": -2.2}, {"pair": "V–V", "distance_Å": 3.2, "neighbours": 2, "spins": "parallel", "J_meV": 101.0}, {"pair": "V–V", "distance_Å": 4.07, "neighbours": 2, "spins": "parallel", "J_meV": 6.9}, {"pair": "V–V", "distance_Å": 6.01, "neighbours": 1, "spins": "opposed", "J_meV": -6.9}, {"pair": "V–V", "distance_Å": 6.28, "neighbours": 1, "spins": "opposed", "J_meV": -8.1}, {"pair": "V–V", "distance_Å": 7.02, "neighbours": 4, "spins": "opposed", "J_meV": 3.2}, {"pair": "Mn–Mn", "distance_Å": 7.02, "neighbours": 4, "spins": "opposed", "J_meV": -3.6}]}, "ground_state": {"method": "r²SCAN", "program": "dft", "energy_above_hull_meV_per_atom": 1, "magnetic_order": "antiferromagnetic"}, "notes_on_the_results": {"notes": ["They are fitted to E = −Σ J e·e over pairs of unit vectors, so a positive J favours parallel spins. There are 16 couplings, out to 7.0 Å, which take in those of longer bonds. Of the couplings, 6 are too small to tell from none, and taken as none. The fit has no separate term for 3 bonds within that reach. The fit misses the energies by 2.2 meV per spin, where those energies span 170 meV per spin. So large a misfit could hide weak couplings that matter, so the results are rough.", "All of one atom's couplings add up to: Mn +14.4, V +218 meV. In such a sum each counts as positive where it favours this order. In the model, parallel spins lie 9.6 meV per spin above this order, with the structure held.", "Cooled in UppASD, the model ends in a spiral or canted state, 1.8 meV per spin below this order. That gain is 2.3% of the cooled state's energy. In that state the Mn–V pairs at 3.14 Å that are parallel in this order have a mean cosine of −0.33, and the Mn–V pairs at 3.14 Å that are opposed in this order have a mean cosine of −0.33. The gain is under twice what the fit misses its own energies by, so it doesn't show which state is really lower.", "In a classical Monte Carlo (UppASD) the cooled state orders at 218 K, against 845 K in mean field. Since that state isn't the collinear order that was calculated, neither of its temperatures is given as a value.", "With the same couplings, quantum spins that all had one S would have mean-field and Curie–Weiss temperatures (S + 1)/S times as large as these classical ones. But the model's moments differ in size, and if the real spins do too, no such factor holds.", "The remaining notes are on the crystal's structure and ground state.", "In its magnetic order, a distortion shifts atoms by up to 0.02 Å, which is averaged out in the structure that is given.", "Without a U, the gap in r²SCAN of a compound with moments on an open d shell can be several times too narrow."]}, "run_times": {"this_property": ["r²SCAN single point, 23 runs (14 atoms, spin-polarised): from 9 s to 53 s (both of those: 64 k-points) on 16 vCPUs (AMD EPYC), summing to 6.3 min.", "r²SCAN single point, 2 runs (7 atoms, 135 k-points, spin-polarised): 19 s each on 4 vCPUs (AMD EPYC).", "UppASD, classical Heisenberg Monte Carlo temperature scan with the model's ground state (6 spins and 52 couplings per cell, supercells of some thousands of spins): 42 s on 16 vCPUs (AMD EPYC).", "Together these used 1.9 vCPU-hours."]}}